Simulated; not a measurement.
{"formula": "Cs2VS3", "space_group": "Cmcm", "property": "orbital make-up of the electronic states", "method": {"name": "r²SCAN+rVV10, with Löwdin's projections of the states", "program": "our DFT code", "known_error": "In our tests on 61 crystals, our DFT code and VASP agreed within 0.05 eV on a centre and 1 point on a share nine times in ten, but another choice of orbitals often changes a share by 10 to 60% of itself, and typically moves a centre by 0.1 eV, or by 0.3 for an early metal's d and 0.7 for a metal's p."}, "notes": ["Our DFT code projects the states on free atoms' orbitals, made orthogonal by Löwdin's method, and our own script averages over energy, so counts and shares are approximate.", "A shell's centre is the mean energy of the middle 80% of its filled states, over all its element's atoms, and its marks are the means around their 10% and 90% points. Its count includes its share of the bonds, so a formally empty shell has one too.", "Energies are from the valence-band top, and states are counted down to −17 eV. A shell may have gaps between its marks, so its centre is a mean and needn't be a level. Weight in a distant band can pull a mark far out, and the centre too.", "The shares of the highest filled and the lowest empty state are means over any states that are degenerate with them. Those within 0.3 eV can differ, since a flatter band nearby can outweigh that state.", "The rest of the states lies in shells that aren't named, such as most elements' outer s, or in no orbital, as between the atoms. Most metals' empty p shells aren't projected on, so their neighbours' counts and shares take in part of that weight.", "The empty d shell of Cs isn't projected on, so the other atoms' shares take in part of that weight.", "These states are calculated without spin–orbit coupling, which would split Cs 5p.", "The remaining notes are on the crystal's structure and ground state.", "Without a U, the gap in r²SCAN+rVV10 of a compound with moments on an open d shell can be several times too narrow.", "r²SCAN+rVV10 can choose the wrong magnetic order, or give one to a crystal that really has none."], "caution": "The crystal's structure or ground state is in some doubt; see the notes after the results.", "values": {"filled_shells": {"Cs 5p": {"electrons_per_atom": 6.0, "centre_eV": -8.68, "lower_mark_eV": -9.1, "upper_mark_eV": -8.4}, "V 3d": {"electrons_per_atom": 3.7, "centre_eV": -2.23, "lower_mark_eV": null, "upper_mark_eV": 0.0}, "S 3p": {"electrons_per_atom": 4.9, "centre_eV": -2.48, "lower_mark_eV": -3.9, "upper_mark_eV": -1.1}}, "shares_within_0.3_eV_of_the_valence_band_top_percent": {"V 3d": 84, "S 3p": 13, "the rest": 3}, "shares_within_0.3_eV_of_the_conduction_band_bottom_percent": {"V 3d": 62, "S 3p": 27, "the rest": 11}, "shares_of_the_highest_filled_state_percent": {"V 3d": 86, "S 3p": 11, "the rest": 2}, "shares_of_the_lowest_empty_state_percent": {"V 3d": 65, "S 3p": 20, "the rest": 15}, "other_spins_edge_below_the_valence_band_top_eV": 0.51, "other_spins_edge_above_the_conduction_band_bottom_eV": 0.38, "top_and_bottom_have_opposite_spins": false}, "structure": {"cell": {"a": 12.257, "b": 9.028, "c": 6.478}, "sites": [["Cs", "8g", 0.1576, 0.164, 0.25], ["V", "4c", 0, 0.5841, 0.25], ["S", "4c", 0, 0.8246, 0.25], ["S", "8e", 0.3758, 0, 0]], "relaxed_in": "r²SCAN+rVV10", "starting_structure": "a calculated one from the Alexandria database"}, "ground_state": {"method": "r²SCAN+rVV10", "program": "our DFT code", "energy_above_hull_meV_per_atom": 27, "magnetic_order": "ferromagnetic", "kind_of_order_is_decided_in_this_method": false}, "notes_on_the_results": {"notes": ["Part of V 3d lies far down, among the s bands, which pull its lower mark down to −5.5 eV, so that isn't given as a value.", "The highest energy at which Cs 5p holds most of the states is −8.23 eV, and the next band begins 3.40 eV above that.", "The remaining notes are on the crystal's structure and ground state.", "The magnetic order is undecided, since the lowest states are too close to rank with confidence."]}, "run_times": {"this_property": ["Our DFT code, r²SCAN+rVV10 single point with density of states (12 atoms, 80 k-points, 576-point k-mesh for the density of states, spin-polarised): 87 s on 16 vCPUs (Intel Xeon)."]}}